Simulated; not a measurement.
{"formula": "Rb3PdH5", "space_group": "P4/mbm", "property": "point defect", "of": {"defect": "Cd on Rb's site", "site": ["Rb", "4h", 0.1841, 0.6841, 0.5]}, "method": {"name": "r²SCAN supercell at one k-point, searched from several starting structures in PBEsol, corrected for its size, and set against HSE06's band edges", "program": "VASP 6.6.1, with our DFT code for the band edges and the permittivity, and pydefect 0.10.1 for the correction"}, "notes": ["Only the nearest neighbours are listed, so longer bonds may be left out. In such a compound of Pd, HSE06's gap may be too wide as well as too narrow, and the levels' depths err with it. The edges' error also passes into the formation energies of charged states, and of those with a shallow or localised carrier.", "The remaining notes are on the crystal's structure and ground state.", "The gap in r²SCAN is typically 20 to 30% too narrow, by our tests."], "caution": "Some of these results are doubtful; see the notes after them.", "structure": {"cell": {"a": 7.727, "c": 6.024}, "sites": [["Rb", "2a", 0, 0, 0], ["Rb", "4h", 0.1841, 0.6841, 0.5], ["Pd", "2d", 0, 0.5, 0], ["H", "2b", 0, 0, 0.5], ["H", "8k", 0.3922, 0.8922, 0.1911]], "relaxed_in": "r²SCAN", "starting_structure": "a measured one, of the deuterated compound, from the Crystallography Open Database"}, "values": {"host_band_gap_eV": 3.8, "stable_charges": [1, -1], "transition_levels": [{"charges": "+1/-1", "above_valence_band_eV": 2.48, "below_conduction_band_eV": 1.32}], "formation_energy_with_fermi_level_at_valence_band_top_eV": {"+1": -0.26, "0": 2.53, "-1": 4.7}, "formation_energy_with_fermi_level_in_mid_gap_eV": 1.64, "growth_for_these_energies": {"chemical_potentials_from_elements_at_0_K_eV": {"Cd": -0.5, "Rb": -0.03}, "in_equilibrium_with": ["solid RbH from the Materials Project", "solid PdCd from the Materials Project", "solid Rb₂PdH₂ (structure by analogy)"]}, "capture_of_a_carrier": {"charge_before": -1, "captures": "hole", "zero_phonon_line_eV": 2.17, "relaxation_energy_eV": 1.32, "mean_phonon_energy_meV": 44, "huang_rhys_factor": 29.9, "classical_barrier_to_nonradiative_capture_eV": 0.14, "emission_peak_if_radiative_eV": 0.85, "emission_width_at_300_K_eV": 0.68}}, "ground_state": {"method": "r²SCAN", "program": "our DFT code", "energy_above_hull_meV_per_atom": 0, "magnetic_order": "none"}, "notes_on_the_results": {"notes": ["Charges from +1 to −1 were calculated, in a supercell of 54 atoms whose images lie 9.8 Å apart. There, at one mean-value k-point, away from Γ, VASP relaxed 13 defect structures with PBEsol, and then, with r²SCAN, the best at each charge that the defect held. A relaxation stops, often at its first step in the second functional, once it is predicted to gain under 4 meV more in the first or 8 meV in the second, and that gain is counted. One that runs out of steps may have up to 50 meV left. The size correction (after Kumagai and Oba) uses a static permittivity of 7.9 to 8.9 by axis. Of two sites it is on the one that is lowest at a charge of +1, by 0.17 eV in PBEsol. Its other charges were started only there, and on another site its levels may differ.", "Aligned by the mean electrostatic potential, HSE06's valence-band top lies 0.47 eV below r²SCAN's, and its conduction-band bottom 0.28 eV above r²SCAN's, whose gap is 3.05 eV with the supercell's settings. Unless it is said below, a deep level stays put while those edges move, so its depth changes by that edge's shift.", "The level (+1/−1) takes more than one electron at once (negative U), and there the charge 0 lies 0.31 eV higher.", "At a charge of +1, it has 5 H at 1.83 to 2.27 Å, where Rb had 8 H at 2.83 to 2.98 Å (of which 3 H are now 3.57 to 3.90 Å away), and lies 0.8 Å off the site, and 2 H atoms have moved 1.1 Å towards the defect's site. At a charge of −1, it has 5 H at 2.73 to 3.17 Å and 1 Pd at 2.89 Å, where Rb had 8 H at 2.83 to 2.98 Å (of which 3 H are now 3.67 to 3.75 Å away), and lies 0.8 Å off the site, and 4 H atoms have moved 0.7 to 0.8 Å off their sites.", "By these energies the crystal can't form from H₂ at 1000 K and 1 bar (−0.71 eV for H), so the growth that needs the least of that gas is taken, whether or not it is the best.", "At a charge of −1 the defect can capture a hole from the valence-band top, which frees 2.17 eV. The atoms then move, by 6.7 amu^½ Å in mass-weighted distance, and give 1.32 eV to phonons, so the emission peaks at 0.85 eV. Of that relaxation, 0.37 eV is the correction for the cell's size, mostly for the ions' polarisation beyond it. The motion and its forces are only those within the cell. By the forces that set off that motion, the phonons' mean energy is 44 meV, and so the Huang–Rhys factor is 30. That makes the band 0.57 eV wide at half its height in the cold, and 0.68 eV at 300 K. The two states' parabolas cross 0.14 eV up, which is the classical barrier to capture without light. Any error in HSE06's gap passes into these energies. This capture is at the level (0/−1), 2.17 eV above the valence-band top and 1.63 eV below the conduction-band bottom. That isn't among the levels above, since the state at a charge of 0 misses being stable by 0.31 eV where it comes nearest. In that state, with one unpaired electron and 47% of the atoms' spin on one Cd and two Pd, it has 5 H at 1.91 to 2.59 Å, where Rb had 8 H at 2.83 to 2.98 Å (of which 3 H are now 3.70 to 4.00 Å away), and lies 1.0 Å off the site, and 2 H atoms have moved 1.1 Å towards the defect's site. Stiff modes rule the phonons' mean energy, so the Huang–Rhys factor is a lower bound. The hole is taken from its band's edge, though by this method it first traps itself in this crystal, by 0.24 eV, which would lower the zero-phonon line by as much. In our tests in GaN, this method's emission peaks were 0.15 to 0.9 eV too low.", "With the Fermi level less than 0.26 eV above the valence-band top its energy is below zero, so it would form until it had pushed the Fermi level back."], "on_the_method": {"known_error": "Twenty donors' levels were 0.15 eV from measured ones on average, but the seven deeper than 0.1 eV were 0.4 off and the worst 1.4; formation energies were 0.5 eV off for Schottky and Frenkel pairs, nearly all in halides, and a like calculation of neutral oxygen vacancies was 0.8 eV off."}}, "run_times": {"this_property": ["Our DFT code, r²SCAN single point (18 atoms, 36 k-points): 14 s on 4 vCPUs (Intel Xeon).", "Our DFT code, HSE06 single point with band energies (18 atoms, 3×3×3 k-mesh, bands at 2 k-points): 23 s on 16 vCPUs (AMD EPYC).", "Our DFT code, r²SCAN single point with band energies (18 atoms, 54 k-points, bands at 4 k-points): 17 s on 4 vCPUs (Intel Xeon).", "Our DFT code, r²SCAN DFPT Γ-point phonons, permittivity and Born charges with their ground state (18 atoms, 36 k-points, further k-points of its own for the field's response): 17 s on 16 vCPUs (AMD EPYC).", "pydefect, finite-size charge corrections, 12 runs: 2 to 3 s each on 4 vCPUs (AMD EPYC), summing to 25 s.", "Its runs, timed or not, include those on the perfect crystal, and any on an element, but not those behind its hull of competing phases."]}}